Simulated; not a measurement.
{"formula": "Ag2NiTi2S6", "space_group": "P-31m", "property": "Bader charges", "method": {"name": "r²SCAN, with Bader's analysis of the density", "program": "our DFT code", "known_error": "In our tests on over 100 crystals, our DFT code's and VASP's mean charges of an element differed by 0.01 e in the median, and by about 0.3 e at most, in perchlorates, where our DFT code's match a calculation with all the electrons."}, "notes": ["A Bader charge is not an oxidation state: in a salt it's usually smaller, and in an alloy it also counts how the atoms share the space.", "Our own script averages the atoms' charges, and gives any maximum of the density on a bond between two like atoms of a non-metal or metalloid to those atoms.", "The remaining notes are on the crystal's structure and ground state.", "r²SCAN's large moments can open a gap in a chalcogenide or pnictide of Fe, Co or Ni that is really a metal, as FeSe is, though a real gap may also be over twice as wide.", "r²SCAN can choose the wrong magnetic order, or give one to a crystal that really has none."], "values": {"mean_charges_e": {"Ag": 0.53, "Ni": 0.87, "Ti": 1.86, "S": -0.94}, "mean_basin_volumes_Å3": {"Ag": 18.2, "Ni": 10.2, "Ti": 8.8, "S": 23.1}}, "structure": {"cell": {"a": 6.045, "c": 6.404}, "sites": [["Ag", "2c", "1/3", "2/3", 0], ["Ni", "1b", 0, 0, 0.5], ["Ti", "2d", "1/3", "2/3", 0.5], ["S", "6k", 0.329, 0, 0.2867]], "relaxed_in": "r²SCAN", "starting_structure": "a calculated one from the Alexandria database"}, "ground_state": {"method": "r²SCAN", "program": "our DFT code", "energy_above_hull_meV_per_atom": 36, "magnetic_order": "antiferromagnetic"}, "run_times": {"this_property": ["Our DFT code, r²SCAN single point with Bader charges (22 atoms, 108 k-points, spin-polarised): 28 s on 16 vCPUs (AMD EPYC)."]}}